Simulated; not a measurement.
{"formula": "Mg5In3", "space_group": "Fmmm", "property": "surface energy and work function", "of": {"face": "(1 1 1)", "terminations": ["half a plane of Mg, with In at 0.60 Å, Mg at 1.20 Å and In at 1.84 Å beneath it as cut", "half a plane of Mg, with In at 0.64 Å, Mg at 1.19 Å and Mg at 1.80 Å beneath it as cut"]}, "method": {"name": "r²SCAN on a slab", "program": "dft", "known_error": "In our r²SCAN tests, work functions were 0.2 eV too low on average and up to 0.7 (37 faces of 16 crystals), and five elements' mean surface energies within 21% of measurement; compounds' are untested."}, "notes": ["The surface stress is rough: in our test on one face of a metal, it went from 0.8 to 1.9 N/m with the mesh and the thickness.", "The cut leaves half of one plane on each side, and a face that ends in a whole plane can have very different values.", "The slab's two sides differ, so its energy and stress are their means, and any pair of numbers is in the order of the terminations.", "The slab is bare and stoichiometric. A learned potential (PET-OMat) chose its cut and starting positions, from which r²SCAN relaxed it, with its middle held. A reconstruction may have been missed, and no other thickness was tried."], "caution": "The crystal's structure or ground state is in some doubt; see the notes after the results.", "structure": {"cell": {"a": 6.392, "b": 8.803, "c": 12.814}, "sites": [["Mg", "4a", 0, 0, 0], ["Mg", "16j", 0.25, 0.25, 0.1255], ["In", "4b", 0, 0, 0.5], ["In", "8i", 0, 0, 0.2416]], "relaxed_in": "r²SCAN", "starting_structure": "a calculated one from the Alexandria database", "slab": {"atoms": 48, "thickness_A": 14.4, "surface_cell": {"a": 7.16, "b": 10.88, "gamma": 74.8}}}, "values": {"mean_surface_energy_J_per_m2": 0.68, "work_function_eV": [3.79, 3.84], "mean_tensile_surface_stress_averaged_over_directions_N_per_m": 1.0, "outer_atoms_move_out_from_slab_middle_A": [{"Mg": -0.19}, {"Mg": -0.18}]}, "ground_state": {"method": "r²SCAN", "program": "dft", "energy_above_hull_meV_per_atom": 10, "magnetic_order": "none"}, "notes_on_the_results": {"notes": ["The cut breaks 23.9 Mg–In (3.10 to 3.21 Å), 13.3 Mg–Mg (3.16 to 3.22 Å) and 5.3 In–In (3.20 to 3.31 Å) bonds per nm², for the two new faces together.", "Another cut of this face gives 0.69 J/m², as the mean of its two sides.", "Another cut of this face gives 0.69 J/m².", "The remaining notes are on the crystal's structure and ground state.", "Learned potentials relaxed some other structures of this formula and put them higher, and DFT didn't calculate them, so one may still be lower."]}, "run_times": {"this_property": ["The learned potential PET-OMat, first guess at the structure, which DFT may not use (8 atoms): 12 s on 4 vCPUs (AMD EPYC).", "The learned potential PET-OMat, screening and relaxations of candidate slabs, 3 runs (at most 112 atoms): from 31 s (1 face) to 2.0 min (12 faces) on 16 vCPUs (Intel Xeon), summing to 3.0 min.", "r²SCAN relaxation in a fixed cell, 6 runs (cell with vacuum): from 20 s (16 atoms, 49 k-points, 3 steps) to 1.8 min (48 atoms, 24 k-points, 5 steps) on 16 vCPUs, summing to 5.7 min.", "r²SCAN single point, 11 runs: from 11 s (8 atoms, 1,100 k-points) to 1.9 min (48 atoms, 40 k-points, cell with vacuum) on 16 vCPUs (AMD EPYC), summing to 7.5 min.", "Together these used 4.3 vCPU-hours.", "These runs were for 6 cuts of its faces together."]}}